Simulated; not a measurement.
{"formula": "CaMgAu2Ga2", "space_group": "P-3m1", "property": "plasma frequency and Fermi velocity", "method": {"name": "r²SCAN", "program": "The DFT code and BoltzTraP2 26.3.1", "known_error": "In our tests on 28 metals, its plasma frequencies missed the measured ones by 13% in the median and were mostly too high, most of all in the magnets Fe and FeSn, at 1.7 and 2.6 times the measured."}, "notes": ["BoltzTraP2 interpolated the bands from 238 irreducible k-points. The sums over the Fermi surface are at 300 K, without spin–orbit coupling. The plasma frequency is Drude's, unscreened. All electrons are taken to have one mean free path λ, which isn't calculated. Correlations that make electrons heavier are left out."], "values": {"plasma_frequency_eV": 6.14, "rms_fermi_velocity_1e5_m_per_s": 9.32, "resistivity_times_mean_free_path_1e-16_ohm_m2": 12.8, "lowest_plasma_frequency_eV": 3.84, "highest_plasma_frequency_eV": 7.02, "resistivity_times_mean_free_path_along_best_axis_1e-16_ohm_m2": 10.1, "resistivity_times_mean_free_path_along_worst_axis_1e-16_ohm_m2": 27.5}, "structure": {"cell": {"a": 4.431, "c": 7.075}, "sites": [["Ca", "1a", 0, 0, 0], ["Mg", "1b", 0, 0, 0.5], ["Au", "2d", "1/3", "2/3", 0.2976], ["Ga", "2d", "1/3", "2/3", 0.7128]], "relaxed_in": "r²SCAN", "starting_structure": "a calculated one from the Alexandria database"}, "ground_state": {"method": "r²SCAN", "program": "dft", "energy_above_hull_meV_per_atom": 1, "magnetic_order": "none"}, "notes_on_the_results": {"notes": ["The plasma frequency is 7.02 eV in the ab plane and 3.84 along c, with a root mean square of 6.14. On their own k-mesh, these sums have 0.33 states per eV and atom at the Fermi level.", "The resistivity times λ is 10.1 × 10⁻¹⁶ Ω m² in the ab plane and 27.5 along c, with a harmonic mean of 12.8."]}, "run_times": {"this_property": ["r²SCAN single point with band energies, 2 runs (6 atoms, 450 k-points): 16 s (bands at 82 k-points) and 21 s (bands at 238 k-points) on 4 vCPUs (AMD EPYC).", "r²SCAN single point with band energies (6 atoms, 450 k-points, bands at 320 k-points): 10 s on 16 vCPUs (AMD EPYC).", "BoltzTraP2, band interpolation and Boltzmann transport, 2 runs (6 atoms, 5 bands): 11 s (82 irreducible k-points) and 11 s (238 irreducible k-points) on 4 vCPUs (AMD EPYC).", "Together these used 6.6 vCPU-minutes."]}}